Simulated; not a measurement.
{"formula": "Rb2GdScS4", "space_group": "P-3m1", "property": "refractive index and optical absorption", "method": {"name": "r²SCAN+rVV10 by independent particles, moved to HSE06's gap, without excitons, local fields, phonons or spin–orbit coupling", "program": "dft", "known_error": "We have no test on magnets, and in our tests on 54 other crystals with direct gaps over 1.2 eV, it missed the refractive index measured below the gap by 3% on average."}, "notes": ["In a magnet one shift for all transitions is crude, and those within an ion's own shell, which colour many such crystals, are missing. r²SCAN+rVV10 misplaces the f levels of Gd, so the transitions from or to them are unreliable.", "The onsets share the error of HSE06's gap. In our tests on 150 semiconductors to which it gave 1 to 4 eV, HSE06 missed the measured gap by 0.3 eV on average, and was up to about 1 eV too narrow in ionic ones.", "The remaining notes are on the crystal's structure and ground state.", "The gap in r²SCAN+rVV10 is typically 20 to 30% too narrow, by our tests.", "r²SCAN+rVV10 can choose the wrong magnetic order, or give one to a crystal that really has none."], "caution": "Some of these results are doubtful; see the notes after them.", "structure": {"cell": {"a": 3.959, "c": 15.172}, "sites": [["Rb", "2d", "1/3", "2/3", 0.2561], ["Gd", "1a", 0, 0, 0], ["Sc", "1b", 0, 0, 0.5], ["S", "2d", "1/3", "2/3", 0.5889], ["S", "2d", "1/3", "2/3", 0.8984]], "relaxed_in": "r²SCAN+rVV10", "starting_structure": "a calculated one from the Open Quantum Materials Database"}, "values": {"refractive_index_at_long_wavelengths": 2.22, "electronic_permittivity": 4.94, "refractive_index_at_589_nm": 2.35, "refractive_index_at_589_nm_by_polarisation": {"across c": 2.4, "along c": 2.25}, "birefringence_at_long_wavelengths": 0.112, "birefringence_at_589_nm": 0.15, "abbe_number": 13, "onset_of_direct_absorption_at_1_per_μm_eV": 3.53, "onset_above_band_gap_eV": 0.51, "onset_of_direct_absorption_at_10_per_μm_eV": 3.6, "direct_absorption_at_589_nm_per_μm": 0, "efficiency_of_an_ideal_solar_cell_0.5_μm_thick_by_direct_absorption_percent": 1.4}, "ground_state": {"method": "r²SCAN+rVV10", "program": "dft", "energy_above_hull_meV_per_atom": 18, "magnetic_order": "antiferromagnetic"}, "notes_on_the_results": {"notes": ["Every transition is moved up by 0.67 eV, which makes the least direct gap 3.03 eV, as in HSE06. That is also its band gap, to within 0.02 eV.", "The transition across r²SCAN+rVV10's least direct gap is weak: its Kane energy 2|p|²/m is 0.06 eV, as a mean over polarisations (0.09 across c and 0.01 along c). That is summed over the 4 transitions within about 0.03 eV of the lowest. The first transition at that point whose mean Kane energy is 1 eV or more lies 0.55 eV higher.", "Direct absorption that is under 1 per μm, but can still matter in a thick piece, begins at the least direct gap of 3.03 eV.", "Some polarisation reaches 1 per μm at 3.40 eV, and at 3.55 eV all of them do, a spread of 0.15 eV. By axis, it is first reached at 3.52 eV across c and 3.55 eV along c.", "Up to 10 eV, the mean ε₂, smoothed by 0.1 eV, has peaks of 6.1 at 4.2 eV, 5.6 at 5.6 eV and 5.8 at 8.1 eV.", "Sunlight (AM1.5G) offers 1.7 mA/cm² above the band gap of 3.02 eV, of which a film 500 nm thick on a mirror, with no reflection at its front, absorbs 0.6. With only the radiative loss of a perfect absorber with that gap, a film's efficiency would be 1.4%.", "The order of its spins splits polarisations that the given structure makes alike, so the spread of the onsets is unsure, and the birefringence may owe something to that order."]}, "run_times": {"this_property": ["HSE06 single point with band energies (16 atoms, 36 k-points, bands at 3 k-points, spin-polarised): 48 s on 16 vCPUs (AMD EPYC).", "r²SCAN+rVV10 single point with independent-particle optics (16 atoms, 144 k-points, 180 bands, k·p interpolation between the k-points, spin-polarised): 3.0 min on 16 vCPUs (Intel Xeon).", "r²SCAN+rVV10 single point with independent-particle optics (16 atoms, 144 k-points, 1 k-point for the optics, 63 empty bands, spin-polarised): 77 s on 16 vCPUs (Intel Xeon).", "Together these used 81 vCPU-minutes."]}}